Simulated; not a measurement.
{"formula": "CsPbI2Br", "space_group": "Pnma", "property": "relaxed structure and ground state", "method": {"name": "PBEsol", "program": "dft", "in_general": "The crystal is relaxed with density functional theory in a plane-wave PAW code, using PBEsol, a GGA functional, with spin. DFT starts from a learned potential's guess (PET-MAD or PET-OMat) where that lies near the starting structure, and from the starting structure too where the guess goes far. A few collinear magnetic orders are tried wherever a moment survives, and the relaxation keeps the starting symmetry unless such an order lowers it. All this is at 0 K, for perfectly ordered crystals, without zero-point energy, spin–orbit coupling, a Hubbard U or long-range dispersion forces.", "caveats": ["Spin–orbit coupling, which is left out, may narrow this gap. In our tests on 186 insulators with lead, pooled over methods from PBE and r²SCAN to hybrids and G₀W₀, it took 0.3 eV off the gap in the median, and up to 1.4.", "The real perovskite has I and Br mixed. This is an ordered model of it."]}, "structure": {"cell": {"a": 8.928, "b": 11.546, "c": 8.513}, "sites": [["Cs", "4c", 0.0796, 0.25, 0.5041], ["Pb", "4a", 0, 0, 0], ["I", "8d", 0.2037, 0.5475, 0.6993], ["Br", "4c", 0.4773, 0.25, 0.5865]], "relaxed_in": "PBEsol", "starting_structure": "a guess, made by putting Br on a third of the I sites of the black orthorhombic CsPbI3 from the Crystallography Open Database", "before_relaxation": {"space_group": "Pnma", "cell": {"a": 8.708, "b": 12.264, "c": 8.427}, "sites": [["Cs", "4c", 0.0616, 0.25, 0.4799], ["Pb", "4a", 0, 0, 0], ["I", "8d", 0.1987, 0.5327, 0.6955], ["Br", "4c", 0.497, 0.25, 0.5646]]}}, "values": {"volume_Å3_per_atom": 43.88, "density_g_per_cm3": 5.1, "formation_energy_eV_per_atom": -1.097, "band_gap_eV": 1.7, "least_direct_gap_eV": 1.7, "magnetic_order": "none"}, "notes_on_the_results": {"notes": ["Relaxed CsPbI₂Br: space group Pnma, 20 atoms in the primitive cell, 43.88 Å³ per atom, 5.10 g/cm³", "Neighbours: Cs has 2 Br at 3.60 and 3.62 Å and 6 I (2 at 3.85, 2 at 3.97 and 2 at 3.99 Å). Pb has 2 Br at 2.99 Å and 4 I at 3.19 Å [PbBr₂I₄ octahedron]. I has 2 Pb at 3.19 Å (151° apart) and 3 Cs (1 at 3.85, 1 at 3.97 and 1 at 3.99 Å). Br has 2 Pb at 2.99 Å (150° apart) and 2 Cs at 3.60 and 3.62 Å.", "DFT ends in this structure both from the starting structure and from a learned potential's guess.", "Formation energy: −1.097 eV per atom, from bcc Cs (space group Im-3m), fcc Pb (space group Fm-3m), solid I₂ (space group Cmce) and solid Br₂ (space group Cmce).", "Magnetism: no moments survive from a start with parallel spins.", "Band gap (PBEsol): 1.70 eV, direct, at Γ. Spin–orbit coupling, which is left out, may narrow this gap. In our tests on 186 insulators with lead, pooled over methods from PBE and r²SCAN to hybrids and G₀W₀, it took 0.3 eV off the gap in the median, and up to 1.4."]}, "run_times": {"this_calculation": ["The learned potential PET-MAD, first guess at the structure, which DFT may not use (20 atoms): 11 s on 4 vCPUs (AMD EPYC).", "PBEsol single point, 2 runs (20 atoms, 18 k-points, spin-polarised): 32 s each on 4 vCPUs (AMD EPYC).", "PBEsol relaxation, 2 runs (20 atoms): 13 s (54 k-points, 4 steps) and 27 s (18 k-points, 6 steps) on 16 vCPUs.", "PBEsol relaxation (20 atoms, 8 k-points, 5 steps): 25 s on 4 vCPUs (AMD EPYC).", "PBEsol single point with band energies (20 atoms, 18 k-points, bands at 47 k-points): 27 s on 16 vCPUs (Intel Xeon).", "PBEsol single point with band energies (20 atoms, 18 k-points, bands at 4 k-points): 16 s on 4 vCPUs (AMD EPYC).", "Together these used 26 vCPU-minutes."]}}